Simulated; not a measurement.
{"formula": "La2CuScSe5", "space_group": "Cmc2_1", "property": "electric field gradients and quadrupole couplings", "method": {"name": "r²SCAN", "program": "dft", "known_error": "In our tests on 74 crystals, 83 quadrupole couplings of various elements lay typically 10% from the measured ones, and within 25% four times in five, though small ones can be far off."}, "notes": ["The gradients are for atoms at rest. Vzz is the tensor's principal value of largest size. A coupling is the size of eQVzz/h, for the isotope's tabulated quadrupole moment Q (Stone, IAEA, INDC(NDS)-0833, 2021). A site's number counts its element's sites in the structure's order.", "The remaining notes are on the crystal's structure and ground state.", "r²SCAN puts Cu's and Ag's filled d levels too high, so such a compound's gap is typically 0.6 to 1.1 eV too narrow, and can close."], "caution": "Some of these results are doubtful; see the notes after them.", "structure": {"cell": {"a": 4.074, "b": 17.507, "c": 12.113}, "sites": [["La", "4a", 0, 0.1115, 0], ["La", "4a", 0, 0.1253, 0.3783], ["Cu", "4a", 0, 0.4332, 0.238], ["Sc", "4a", 0, 0.1923, 0.6769], ["Se", "4a", 0, 0.0471, 0.6348], ["Se", "4a", 0, 0.2891, 0.0253], ["Se", "4a", 0, 0.3072, 0.3315], ["Se", "4a", 0, 0.3511, 0.6856], ["Se", "4a", 0, 0.499, 0.9101]], "relaxed_in": "r²SCAN", "starting_structure": "a calculated one from the Alexandria database"}, "values": {"sites": {"La1": {"Vzz_1e21_V_per_m2": 5.41, "asymmetry": 0.94, "isotope": "139La", "quadrupole_coupling_size_MHz": 26.9, "highest_NQR_line_MHz": 5.22}, "La2": {"Vzz_1e21_V_per_m2": -5.04, "asymmetry": 0.83, "isotope": "139La", "quadrupole_coupling_size_MHz": 25.1, "highest_NQR_line_MHz": 4.98}, "Cu": {"Vzz_1e21_V_per_m2": 3.55, "asymmetry": 0.19, "Vzz_axis": "at 70° to its shortest bond (to Se)", "isotope": "63Cu", "quadrupole_coupling_size_MHz": 18.9, "highest_NQR_line_MHz": 9.49}, "Sc": {"Vzz_1e21_V_per_m2": -2.31, "asymmetry": 0.45, "isotope": "45Sc", "quadrupole_coupling_size_MHz": 12.3, "highest_NQR_line_MHz": 2.58}, "Se1": {"Vzz_1e21_V_per_m2": -6.27, "asymmetry": 0.22}, "Se2": {"Vzz_1e21_V_per_m2": -6.3, "asymmetry": 0.56}, "Se3": {"Vzz_1e21_V_per_m2": 3.48, "asymmetry": 0.71}, "Se4": {"Vzz_1e21_V_per_m2": 4.11, "asymmetry": 0.91}, "Se5": {"Vzz_1e21_V_per_m2": -2.4, "asymmetry": 0.58}}}, "ground_state": {"method": "r²SCAN", "program": "dft", "energy_above_hull_meV_per_atom": 0, "magnetic_order": "none"}, "notes_on_the_results": {"notes": ["By Löwdin's projections, Cu's d orbitals hold 9.77 electrons, and dxy + dx²−y² − (dxz + dyz)/2 − dz² is +0.01, with z along the axis of Vzz. These counts move charge from anions to cations, so they compare only between sites with like neighbours, and to about 0.03 electron. A positive imbalance makes Vzz more positive, but uneven p orbitals, which aren't counted, often outweigh it.", "Where the asymmetry is near 1, Vzz's sign and axis say little."]}, "run_times": {"this_property": ["r²SCAN single point with electric field gradients (18 atoms, 120 k-points): 65 s on 4 vCPUs (AMD EPYC).", "r²SCAN single point (18 atoms, 120 k-points): 93 s on 4 vCPUs (AMD EPYC).", "Together these used 11 vCPU-minutes."]}}